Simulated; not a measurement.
{"formula": "SrAg2SnSe2S2", "space_group": "C2", "property": "refractive index and optical absorption", "method": {"name": "r²SCAN+rVV10 by independent particles, moved to HSE06's gap, without excitons, local fields, phonons or spin–orbit coupling", "program": "dft", "known_error": "In our tests on 54 crystals with direct gaps over 1.2 eV, it missed the refractive index measured below the gap by 3% on average, while Abbe numbers were about a quarter too high, and absorption near the edge was often only half the measured."}, "notes": ["The onsets share the error of HSE06's gap. In our tests on 80 compounds of Cu or Ag, HSE06 missed the measured gap by 0.35 eV on average, and was usually too narrow.", "Coordinates of k are in the reciprocal axes of the conventional cell.", "The remaining notes are on the crystal's structure and ground state.", "r²SCAN+rVV10 puts Cu's and Ag's filled d levels too high, so such a compound's gap is typically 0.6 to 1.1 eV too narrow, and can close."], "caution": "Some of these results are doubtful; see the notes after them.", "values": {"refractive_index_at_long_wavelengths": 2.61, "electronic_permittivity": 6.82, "refractive_index_at_589_nm": 2.92, "refractive_index_at_589_nm_by_polarisation": {"nearly perpendicular to the bc plane": 2.67, "at 5° from c": 3.02, "along b": 3.06}, "birefringence_at_long_wavelengths": 0.245, "birefringence_at_589_nm": 0.394, "abbe_number": null, "onset_of_direct_absorption_at_1_per_μm_eV": 2.08, "onset_above_band_gap_eV": 1.25, "onset_of_direct_absorption_at_10_per_μm_eV": 2.74, "direct_absorption_at_589_nm_per_μm": 1.1, "efficiency_of_an_ideal_solar_cell_0.5_μm_thick_by_direct_absorption_percent": 7.9}, "structure": {"cell": {"a": 10.641, "b": 7.027, "c": 7.218, "beta": 132.26}, "sites": [["Ag", "4c", 0.1878, 0, 0.6705], ["Sr", "2a", 0, -0.0101, 0], ["Sn", "2b", 0, 0.5036, 0.5], ["Se", "4c", 0.1782, 0.2902, 0.8809], ["S", "4c", 0.1791, 0.6978, 0.485]], "relaxed_in": "r²SCAN+rVV10", "starting_structure": "a calculated one from the Open Quantum Materials Database"}, "ground_state": {"method": "r²SCAN+rVV10", "program": "dft", "energy_above_hull_meV_per_atom": 25, "magnetic_order": "none"}, "notes_on_the_results": {"notes": ["Every transition is moved up by 0.59 eV, which makes the least direct gap 1.40 eV, as in HSE06. The band gap in HSE06 is 0.83 eV, and without phonons nothing is absorbed between the two.", "The transition across r²SCAN+rVV10's least direct gap, at the zone-boundary point k = (1, 0, 0), is weak: its Kane energy 2|p|²/m is 0.06 eV, as a mean over polarisations. The first transition at that point whose mean Kane energy is 1 eV or more lies 1.43 eV higher.", "Direct absorption that is under 1 per μm, but can still matter in a thick piece, begins at the least direct gap of 1.40 eV.", "Some polarisation reaches 1 per μm at 1.91 eV, and at 2.33 eV all of them do, a spread of 0.41 eV. The first polarisation lies along b and the last nearly perpendicular to the bc plane, 90° apart.", "Up to 8 eV, the mean ε₂, smoothed, has peaks of 7.3 at 3.6 eV, 7.2 at 4.8 eV and 8.3 at 6.2 eV.", "Light of 589 nm lies above the direct gap, so the index there is the real part of a complex one, which we haven't tested and which can change fast with the wavelength. The mean index rises by 0.2996 from 656 to 486 nm, for an Abbe number of 6.4, which doesn't count, since the crystal absorbs at or near those wavelengths.", "Sunlight (AM1.5G) offers 52.7 mA/cm² above the band gap of 0.83 eV, of which a film 500 nm thick on a mirror, with no reflection at its front, absorbs 16.6 by direct transitions. With only the radiative loss of a perfect absorber with that gap, a film's efficiency would be 7.9%. With so indirect a gap a real film also absorbs with a phonon's help, as silicon does, and could be far more efficient."]}, "run_times": {"this_property": ["HSE06 single point with band energies (8 atoms, 100 k-points, bands at 2 k-points): 40 s on 16 vCPUs (AMD EPYC).", "HSE06 single point (8 atoms, 100 k-points): 67 s on 16 vCPUs (AMD EPYC).", "r²SCAN+rVV10 single point with independent-particle optics, 2 runs (8 atoms, 180 k-points): 39 s (1 k-point for the optics, 18 empty bands) and 6.5 min (42 empty bands) on 4 vCPUs (AMD EPYC).", "Together these used 57 vCPU-minutes."]}}